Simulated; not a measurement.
{"formula": "La2AgBi", "space_group": "P4/mmm", "property": "orbital make-up of the electronic states", "method": {"name": "r²SCAN+rVV10, with Löwdin's projections of the states", "program": "our DFT code", "known_error": "In our tests on 61 crystals, our DFT code and VASP agreed within 0.05 eV on a centre and 1 point on a share nine times in ten, but another choice of orbitals often changes a share by 10 to 60% of itself, and typically moves a centre by 0.1 eV, or by 0.3 for an early metal's d and 0.7 for a metal's p."}, "notes": ["Our DFT code projects the states on free atoms' orbitals, made orthogonal by Löwdin's method, and our own script averages over energy, so counts and shares are approximate.", "A shell's centre is the mean energy of the middle 80% of its filled states, over all its element's atoms, and its marks are the means around their 10% and 90% points. Its count includes its share of the bonds, so a formally empty shell has one too.", "Energies are from the Fermi level, and states are counted down to −12 eV, or −17 for La 5d, Bi 6s and Bi 6p. A shell may have gaps between its marks, so its centre is a mean and needn't be a level. Weight in a distant band can pull a mark far out, and the centre too.", "Densities of states are of both spins, and are converged to about 5%, except beside narrow peaks and in dips. Those at the Fermi level are averaged over about 0.1 eV, so beside a steep edge they take in its tail.", "The rest of the states lies in shells that aren't named, such as most elements' outer s, or in no orbital, as between the atoms. Most metals' empty p shells aren't projected on, so their neighbours' counts and shares take in part of that weight.", "The d shell of La is wide enough to take in part of the neighbours' states, so its weight in the filled states and at the Fermi level can be too high.", "The f shell of La is empty in the free atom, so its count is mixed in from other states, and its weight in the filled states and at the Fermi level depends much on the projection.", "These states are calculated without spin–orbit coupling, which would split Bi 6p."], "caution": "The crystal's structure or ground state is in some doubt; see the notes after the results.", "values": {"filled_shells": {"La 5d": {"electrons_per_atom": 2.2, "centre_eV": -1.97, "lower_mark_eV": null, "upper_mark_eV": -0.3}, "La 4f": {"electrons_per_atom": 0.2, "centre_eV": -1.53, "lower_mark_eV": -4.3, "upper_mark_eV": -0.2}, "Ag 4d": {"electrons_per_atom": 9.8, "centre_eV": -4.95, "lower_mark_eV": -5.1, "upper_mark_eV": -4.7}, "Bi 6s": {"electrons_per_atom": 1.6, "centre_eV": -11.0, "lower_mark_eV": -11.2, "upper_mark_eV": -10.0}, "Bi 6p": {"electrons_per_atom": 3.6, "centre_eV": -2.54, "lower_mark_eV": -4.0, "upper_mark_eV": -1.2}}, "states_at_the_fermi_level_per_eV_per_atom": 0.63, "mean_states_per_eV_per_atom_in_ranges_from_the_fermi_level": {"−1.5 to 0 eV": 0.55, "−0.3 to 0 eV": 0.57, "0 to 0.3 eV": 0.79, "0 to 1.5 eV": 1.25}, "shares_at_the_fermi_level_percent": {"La 5d": 72, "La 4f": 8, "Bi 6p": 5, "Ag 4d": 2, "the rest": 14}, "states_at_the_fermi_level_per_eV_per_atom_of_its_element": {"La 5d": 0.9, "La 4f": 0.097, "Ag 4d": 0.039, "Bi 6s": 0.01, "Bi 6p": 0.13}}, "structure": {"cell": {"a": 5.333, "c": 4.19}, "sites": [["La", "2e", 0, 0.5, 0.5], ["Ag", "1a", 0, 0, 0], ["Bi", "1c", 0.5, 0.5, 0]], "relaxed_in": "r²SCAN+rVV10", "starting_structure": "a calculated one from the Alexandria database"}, "ground_state": {"method": "r²SCAN+rVV10", "program": "our DFT code", "energy_above_hull_meV_per_atom": 112, "magnetic_order": "ferromagnetic", "kind_of_order_is_decided_in_this_method": false}, "notes_on_the_results": {"notes": ["Part of La 5d lies far down, among the s bands, which pull its lower mark down to −5.6 eV, so that isn't given as a value.", "Within 1.5 eV of the Fermi level the density of states, per eV and atom and averaged over about 0.1 eV, is highest (3.51) at the upper end of that range. Within 1.5 eV of the Fermi level it is lowest (0.40) at −0.95 eV.", "The remaining notes are on the crystal's structure and ground state.", "The magnetic order is undecided, since the lowest states are too close to rank with confidence. DFT often gives a metal weak moments that the real one lacks, so this one's may not be real."]}, "run_times": {"this_property": ["Our DFT code, r²SCAN+rVV10 single point with density of states (4 atoms, 441 k-points, 2,704-point k-mesh for the density of states, spin-polarised): 25 s on 16 vCPUs (AMD EPYC)."]}}